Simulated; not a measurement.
{"formula": "BaAg3Bi2", "space_group": "C2/m", "property": "relaxed structure and formation energy", "method": {"name": "r²SCAN+rVV10", "program": "dft"}, "notes": ["A learned potential took the relaxation's first steps, and DFT finished it. No distortion of lower symmetry was looked for, except any that an order of spins or orbitals brings, so the crystal may be unstable against one.", "The values with spin–orbit coupling rest on a further run, with no atom moved. All the others leave it out.", "The hull is built from a list of measured and predicted phases of these elements, in the same method. Most of those were relaxed by a learned potential and then loosely by DFT, which in a few left the potential's cell as it was.", "In our tests the cohesive energies of 22 transition metals missed by 0.4 eV per atom on average, and a compound carries its elements' errors in proportion.", "Without spin–orbit coupling, which lowers free atoms of Tl, Pb, Bi and Po, the cohesive energy is too high.", "The states at the Fermi level are averaged over about 0.1 eV.", "A label such as Ag1 counts that element's sites, in the structure's order.", "The formation energy is relative to bcc Ba, fcc Ag and rhombohedral Bi.", "Our list of phases has no other structure of this formula, so none was compared."], "structure": {"cell": {"a": 17.987, "b": 4.713, "c": 8.503, "beta": 115.06}, "sites": [["Ba", "4i", 0.1412, 0, 0.0675], ["Ag", "4i", 0.0451, 0, 0.402], ["Ag", "4i", 0.3024, 0, 0.5278], ["Ag", "4i", 0.4126, 0, 0.3649], ["Bi", "4i", 0.1987, 0, 0.7103], ["Bi", "4i", 0.4764, 0, 0.8006]], "relaxed_in": "r²SCAN+rVV10", "before_relaxation": {"source": "a calculated one from the Alexandria database", "space_group": "C2/m", "cell": {"a": 18.229, "b": 4.785, "c": 8.691, "beta": 115.2}, "sites": [["Ba", "4i", 0.142, 0, 0.0696], ["Ag", "4i", 0.0427, 0, 0.3969], ["Ag", "4i", 0.3042, 0, 0.5335], ["Ag", "4i", 0.4129, 0, 0.3672], ["Bi", "4i", 0.1972, 0, 0.7057], ["Bi", "4i", 0.4776, 0, 0.8021]]}}, "values": {"formation_energy_eV_per_atom": -0.342, "energy_above_hull_meV_per_atom": 66, "cohesive_energy_eV_per_atom": 3.15, "band_gap_eV": 0.0, "states_at_fermi_level_per_eV_per_atom": 0.28, "unenhanced_sommerfeld_coefficient_mJ_per_K2_per_mol_of_atoms": 0.66, "density_g_per_cm3": 8.94, "volume_Å3_per_atom": 27.21, "magnetic_order": "none", "formation_energy_with_spin_orbit_eV_per_atom": -0.335, "band_gap_with_spin_orbit_eV": 0.0, "states_at_fermi_level_with_spin_orbit_per_eV_per_atom": 0.26, "dimensions_of_bonding": 3, "is_polar": false, "nearest_neighbours_Å": {"Ag–Ag": 2.78, "Ag–Bi": 2.85, "Ba–Bi": 3.58}, "neighbours": {"Ba": "7 Bi at 3.58 to 3.71 Å and 7 Ag at 3.76 to 4.12 Å", "Ag1": "7 Ag at 2.78 to 3.47 Å, 3 Bi (2 at 2.85 and 1 at 2.89 Å) and 2 Ba at 3.90 and 3.98 Å", "Ag2": "5 Ag (1 at 2.86, 2 at 2.93 and 2 at 3.47 Å), 4 Bi (1 at 2.89, 1 at 3.00 and 2 at 3.10 Å) and 3 Ba (1 at 3.76 and 2 at 3.93 Å)", "Ag3": "6 Ag at 2.86 to 3.27 Å, 3 Bi (1 at 2.89 and 2 at 2.98 Å) and 2 Ba at 4.12 Å [1 more Bi at 3.38 Å]", "Bi1": "6 Ag (2 at 2.89, 2 at 2.98 and 2 at 3.10 Å) and 3 Ba (2 at 3.58 and 1 at 3.60 Å)", "Bi2": "4 Ag (2 at 2.85, 1 at 2.89 and 1 at 3.00 Å), 1 Bi at 3.13 Å and 4 Ba (2 at 3.65 and 2 at 3.71 Å) [1 more Ag at 3.38 Å]"}, "lowest_mixture_of_other_formulas": [{"formula": "BaBi2", "space_group": "P2_1/m", "share_of_atoms": 0.5, "formation_energy_eV_per_atom": -0.817, "structure_is_by_analogy": true}, {"formula": "Ag", "share_of_atoms": 0.5}], "energy_above_that_mixture_meV_per_atom": 66}, "notes_on_the_results": {"notes": ["No lower state came from starting with parallel spins.", "Its electrons could fill whole bands, but these overlap the next by at least 1.29 eV."], "on_the_method": {"known_error": "On compounds with a large volume per atom in our tests, it missed measured formation enthalpies by 0.06 eV per atom and volumes by 1.7% on average. Its competing phases and elements may have used any of our builds. Put on one zero, their energies agreed within 0.13 meV per atom in nine of ten, but about one magnetic run in fifty ended in another state."}}, "run_times": {"relaxation_and_ground_state": ["The learned potential PET-MAD, first guess at the structure, which DFT may not use (12 atoms): 11 s on 4 vCPUs (AMD EPYC).", "r²SCAN+rVV10 single point (12 atoms, 36 k-points, spin-polarised): 13 s on 4 vCPUs (AMD EPYC).", "r²SCAN+rVV10 single point, 4 runs (12 atoms): from 6 s (108 k-points, light settings) to 15 s (288 k-points) on 16 vCPUs, summing to 41 s.", "r²SCAN+rVV10 relaxation (12 atoms, 135 k-points, 6 steps): 47 s on 16 vCPUs (Intel Xeon).", "r²SCAN+rVV10 single point with band energies (12 atoms, 135 k-points, bands at 204 k-points): 40 s on 16 vCPUs (AMD EPYC).", "r²SCAN+rVV10 single point with density of states (12 atoms, 72 k-points, 576-point k-mesh for the density of states): 20 s on 16 vCPUs (AMD EPYC).", "r²SCAN+rVV10+SOC single point with density of states (12 atoms, 72 k-points, 576-point k-mesh for the density of states): 74 s on 16 vCPUs (Intel Xeon).", "Together these used 61 vCPU-minutes."]}}